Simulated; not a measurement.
{"formula": "LuInO3", "space_group": "P6_3cm", "property": "spontaneous polarisation and its reversal", "method": {"name": "r²SCAN, by the Berry phase along a path from a relaxed non-polar structure, at 0 K", "program": "The DFT code, with our own scripts for that structure, the path, the branch and the barrier", "known_error": "In our tests on 22 ferroelectric phases, the polarisation at 0 K was typically 28% from the one measured at finite temperature and usually too high, by half or more in all five with barriers under 5 meV per atom. At worst it was 6.6 times the measured one in SrBi₂Ta₂O₉ and 3.5 times in Sn₂P₂S₆, or 1.9 and 2.3 times other published values, which we took up only after seeing those misses. No measurement tests the barrier or the field."}, "notes": ["The polarisation is the change from the reference, a non-polar structure halfway to the reversed crystal, on the one branch that the Berry phase follows over 5 points of a path from there to the crystal, which are interpolated and not relaxed. It is the charge that this route carries, and one that moves other atoms, or turns whole molecules, can give another size or the opposite sign.", "The reference was relaxed with its symmetry held, and is given with its own axes, origin and order of sites.", "The shifts of the crystal's sites run from the reference to the crystal, and are measured from the mean of the O atoms.", "The reference is the top of the path. Another route could be easier.", "The ideal field comes from the path's steepest slope of the energy against the polarisation, with the whole crystal turning over at once. Real crystals switch at far lower fields, by moving the walls between domains, if they don't break down first.", "Of five far references that were found, DFT was given only the two that a learned potential, PET-OMat, chose after relaxing each itself. No value here is the potential's.", "References were sought only in the crystal's primitive cell. An antipolar order that needs a larger cell wasn't tried, and could lie far lower, even below the crystal.", "The remaining notes are on the crystal's structure and ground state.", "The gap of an oxide of Zn, Cd, In or tetravalent Sn in r²SCAN is often half the real one."], "caution": "Some of these results are doubtful; see the notes after them.", "values": {"spontaneous_polarisation_μC_per_cm2": 10.7, "switching_barrier_upper_bound_meV_per_atom": 7.2, "polar_well_depth_upper_bound_meV_per_atom": 7.2, "ideal_switching_field_upper_bound_MV_per_cm": 12.3, "its_components_along_the_axes_μC_per_cm2": {"c": 10.7}, "quanta_between_branches_μC_per_cm2": {"c": 48.1}, "shifts_along_the_polarisation_Å": {"Lu1": 0.03, "Lu2": 0.13, "In": 0.05, "O1": 0.06, "O2": -0.13, "O3": 0.03, "O4": 0.03}, "reference_band_gap_eV": 2.3, "reference_energy_above_the_crystal_meV_per_atom": 7.2, "reference_structure": {"space_group": "P-3c1", "cell": {"a": 6.2, "c": 12.231}, "sites": [["Lu", "2b", 0, 0, 0], ["Lu", "4d", "1/3", "2/3", 0.0183], ["In", "6f", 0.3349, 0, 0.25], ["O", "2a", 0, 0, 0.25], ["O", "4d", "1/3", "2/3", 0.2143], ["O", "12g", 0.0329, 0.3488, 0.4216]]}}, "structure": {"cell": {"a": 6.202, "c": 12.189}, "sites": [["Lu", "2a", 0, 0, 0], ["Lu", "4b", "1/3", "2/3", 0.0359], ["In", "6c", 0.3333, 0, 0.2699], ["O", "2a", 0, 0, 0.3065], ["O", "4b", "1/3", "2/3", 0.2372], ["O", "6c", 0.3027, 0, 0.0972], ["O", "6c", 0.367, 0, 0.4402]], "relaxed_in": "r²SCAN", "starting_structure": "a calculated one from the Alexandria database"}, "ground_state": {"method": "r²SCAN", "program": "dft", "energy_above_hull_meV_per_atom": 33, "magnetic_order": "none"}, "notes_on_the_results": {"notes": ["The path has a gap at every point that was calculated.", "Another reference, in space group P6_3/mmc, lies 31.1 meV per atom above the crystal. Its unrelaxed path's barrier is 31.1 meV per atom. It gives the same polarisation.", "The search went on to far references, which take a large shear, or a shift of over 1.2 Å for some atom or 0.56 Å as a root mean square. Their paths' values are printed only for comparison, since a real crystal may well not switch by so long a route.", "A far one, in space group C2/c, lies 245 meV per atom above the crystal. Its unrelaxed path's barrier is 390 meV per atom, and it carries 10.7 μC/cm².", "A far one, in space group P6_3/mmc, lies 141 meV per atom above the crystal. Its unrelaxed path's barrier is 537 meV per atom, and it carries 134 μC/cm².", "The remaining notes are on the crystal's structure and ground state.", "Learned potentials relaxed some other structures of this formula and put them higher, and DFT didn't calculate them, so one may still be lower."]}, "run_times": {"this_property": ["r²SCAN relaxation, 7 runs (30 atoms): from 7 s (36 k-points, 5 steps) to 23 s (24 k-points, 11 steps) on 16 vCPUs (AMD EPYC), summing to 1.7 min.", "r²SCAN single point, 2 runs (30 atoms): 8 s (108 k-points) and 18 s (96 k-points) on 16 vCPUs (AMD EPYC).", "r²SCAN single point, 3 runs: from 9 s (10 atoms, 363 k-points) to 20 s (30 atoms, 108 k-points) on 4 vCPUs (Intel Xeon), summing to 39 s.", "r²SCAN single point with band energies, 4 runs (30 atoms): from 8 s (24 k-points, bands at 10 k-points) to 15 s (36 k-points, bands at 46 k-points) on 16 vCPUs (AMD EPYC), summing to 48 s.", "r²SCAN single point with band energies, 5 runs (10 atoms, 98 k-points): from 6 s (bands at 20 k-points) to 15 s (bands at 58 k-points) on 4 vCPUs, summing to 46 s.", "r²SCAN single point with Berry-phase polarisation, 21 runs (30 atoms): from 15 s to 42 s (both of those: 32 k-points) on 4 vCPUs, summing to 10 min.", "r²SCAN single point with Berry-phase polarisation, 10 runs (30 atoms, 48 k-points): 12 to 17 s each on 16 vCPUs (AMD EPYC), summing to 2.5 min.", "The learned potential PET-OMat, screening of polarisation-switching paths (30 atoms, 5 paths): 45 s on 4 vCPUs (AMD EPYC).", "Together these used 2.3 vCPU-hours."]}}